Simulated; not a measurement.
{"formula": "AgGaTe2", "space_group": "I-42d", "property": "sound speeds, the Debye temperature, and rough estimates of the thermal conductivity", "method": {"name": "Christoffel's equation for sound, starting from the crystal as relaxed in r²SCAN", "program": "dft", "run_in": "r²SCAN", "by_quantity": ["Debye temperature, longitudinal speed of sound, transverse speed of sound: r²SCAN, from the elastic constants"], "in_general": "The elastic constants, from strained cells in the ground state's own method, give the speeds and the Debye temperature. Cahill's model gives the conductivity of a glass, and Slack's formula a rough one for the crystal, with no scattering calculated and the anharmonicity guessed from Poisson's ratio. In our test on 51 measured crystals, with r²SCAN's elastic constants, Slack's was typically off by a factor of 2.6, either way. The ground state's own program gives the stresses. Our own scripts fit the elastic constants to them, and apply the published formulas."}, "values": {"longitudinal_sound_speed_of_a_polycrystal_in_km/s": 3.46, "shear_sound_speed_of_a_polycrystal_in_km/s": 1.75, "Debye_mean_of_the_sound_speeds_in_km/s": 1.94, "highest_sound_speed_in_any_direction_in_km/s": 3.67, "lowest_sound_speed_in_any_direction_in_km/s": 1.35, "acoustic_impedance_of_a_polycrystal_in_MRayl": 20.2, "Debye_temperature_from_the_elastic_constants_in_K": 185, "least_lattice_thermal_conductivity_at_300_K_by_Cahill's_model_in_W/(m_K)": 0.38, "lattice_thermal_conductivity_at_300_K_by_Slack's_formula_in_W/(m_K)": 1.4}, "structure": {"cell": {"a": 6.365, "c": 12.123}, "sites": [["Ag", "4a", 0, 0, 0], ["Ga", "4b", 0, 0, 0.5], ["Te", "8d", 0.2694, 0.25, 0.125]], "relaxed_in": "r²SCAN", "starting_structure": "a measured one from the Crystallography Open Database"}, "notes_on_the_results": {"notes": ["Sound, from the elastic constants by the DFT code's r²SCAN: in a polycrystal 3.46 km/s lengthwise and 1.75 in shear, from a bulk modulus of 46.2 GPa, a shear modulus of 17.9 GPa and a density of 5.85 g/cm³. Its acoustic impedance is 20.2 MRayl.", "The three waves' speeds in km/s are 3.27, 2.05 and 2.04 along a; 3.16, 2.04 and 2.04 along c. Over all directions they range from 1.35 to 3.67.", "Debye temperature: 185 K, from a mean speed of 1.94 km/s, which is over the single crystal's directions and weights the slowest waves most.", "Cahill's model gives 0.38 W/(m K) at 300 K for the conductivity that its lattice would have as a glass, which is roughly the least that it could have.", "Slack's formula gives 1.4 W/(m K) at 300 K, for 8 atoms in the primitive cell and a Grüneisen parameter of 1.97, which is only guessed from Poisson's ratio, 0.33. No scattering of phonons was calculated."]}, "run_times": {"this_calculation": ["r²SCAN relaxation in a fixed cell for the elastic constants, 5 runs (8 atoms, 200 k-points): from 7 s (1 step) to 46 s (5 steps) on 16 vCPUs (AMD EPYC), summing to 2.7 min."]}}